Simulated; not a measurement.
{"material": "amorphous W₅₁Y₂₀Al₁₇Ta₁₂", "nominal_atomic_percent": {"Al": 17.0, "Ta": 12.0, "W": 51.0, "Y": 20.0}, "how_its_cells_were_made": "The learned potential PET-MAD-S 1.6 cooled 6 melts of about 100 atoms (starting temperature 3100 to 3800 K) at 34 to 42 K/ps, with its pressure corrected to DFT's, to 45% of their starting temperature, and then to 300 K in a few ps. VASP, in r²SCAN at one k-point, without spin, then relaxed each glass's atoms and volume at 0 K. So fast a quench leaves more disorder than a real glass has, and the composition may really crystallise or unmix.", "cell": "Number 4 of 6. One cell's values scatter about the glass's.", "atoms_in_the_cell": {"Al": 17, "Ta": 12, "W": 52, "Y": 21}, "structure": {"method": "A learned potential's quench, relaxed in r²SCAN by VASP.", "cubic_cell_side_angstrom": 12.587, "positions_angstrom": {"Al": [[11.65, 7.56, 11.15], [5.94, 4.1, 3.15], [7.75, 7.12, 10.94], [3.99, 5.34, 4.67], [8.43, 9.73, 2.09], [3.93, 10.6, 8.95], [2.01, 2.37, 1.85], [6.89, 11.9, 1.29], [11.0, 0.94, 8.1], [6.41, 1.41, 5.34], [1.13, 9.07, 11.7], [5.45, 6.67, 2.53], [5.38, 0.06, 3.28], [5.91, 6.35, 6.49], [9.61, 6.39, 7.02], [3.3, 0.33, 10.57], [11.05, 10.6, 8.5]], "Ta": [[5.49, 6.03, 9.51], [12.03, 5.25, 5.72], [6.71, 10.13, 7.67], [11.57, 5.13, 2.6], [1.24, 4.78, 0.69], [0.95, 5.74, 10.7], [8.52, 9.87, 9.94], [8.62, 12.02, 7.8], [1.76, 2.83, 10.99], [2.23, 8.93, 7.26], [3.09, 7.73, 9.96], [8.47, 4.96, 9.15]], "W": [[3.5, 6.3, 7.27], [12.28, 10.84, 3.85], [10.42, 2.71, 1.92], [11.13, 0.28, 12.44], [9.62, 8.63, 12.3], [9.82, 12.51, 10.22], [1.56, 4.92, 3.45], [2.87, 4.5, 9.12], [1.95, 9.45, 4.56], [1.42, 9.37, 1.91], [9.83, 12.14, 2.17], [1.06, 6.33, 7.99], [9.32, 9.21, 6.8], [10.21, 3.65, 7.42], [2.64, 7.31, 0.27], [10.0, 6.52, 4.5], [0.29, 8.61, 9.1], [2.74, 7.16, 2.89], [1.88, 4.14, 6.23], [3.7, 5.15, 11.61], [10.18, 9.46, 4.14], [7.52, 7.58, 8.21], [1.66, 6.88, 5.38], [5.2, 7.32, 12.23], [3.71, 4.75, 1.7], [1.36, 10.87, 9.8], [11.38, 10.08, 1.39], [8.59, 5.12, 2.75], [10.05, 7.56, 2.16], [4.18, 8.06, 5.01], [0.35, 3.68, 8.36], [12.58, 7.3, 1.01], [10.59, 11.47, 6.03], [8.38, 2.09, 8.72], [10.8, 0.84, 4.24], [11.29, 5.76, 8.92], [11.88, 8.33, 6.38], [5.82, 8.88, 10.05], [4.9, 8.42, 7.6], [7.67, 7.24, 1.13], [10.05, 7.97, 9.21], [10.16, 3.55, 4.46], [12.41, 0.58, 2.24], [6.89, 9.43, 12.39], [12.4, 2.48, 0.36], [0.19, 2.86, 3.82], [12.37, 7.82, 3.68], [9.09, 1.53, 6.13], [12.12, 2.14, 6.13], [11.49, 10.4, 11.07], [9.03, 11.19, 12.44], [0.09, 0.53, 10.21]], "Y": [[1.41, 12.03, 0.12], [2.39, 12.13, 3.36], [6.5, 12.02, 10.72], [10.91, 2.98, 10.39], [2.35, 1.51, 7.97], [5.28, 2.86, 10.26], [10.1, 5.43, 12.38], [7.87, 11.43, 4.68], [3.85, 10.19, 12.05], [4.35, 11.11, 5.78], [8.4, 1.75, 12.17], [4.89, 9.61, 2.45], [4.97, 3.61, 7.09], [4.63, 1.66, 0.73], [7.87, 1.85, 2.94], [3.6, 2.37, 4.3], [7.39, 8.0, 4.55], [5.72, 0.56, 7.98], [6.71, 4.61, 0.1], [0.8, 11.6, 6.75], [7.68, 4.3, 5.76]]}}, "density": {"method": "The volume that VASP's r²SCAN gave after the learned potential's quench.", "known_error": "Against 31 measured amorphous metals it was 3% high on average, and its root-mean-square error in a change was 9%.", "g_per_cm3": 11.7}, "resistivity": {"method": "Calculated by the Kubo–Greenwood formula, in r²SCAN without spin, by our plane-wave PAW DFT code, at 500 eV on a shifted 3×3×3 mesh. The formula's delta function is broadened to a half-width of 0.1 eV at 1/e of its height. The conductivity is averaged over the axes. The structure is VASP's relaxed one, with no thermal motion, so the temperature enters only by the Fermi function. Spin–orbit coupling, localisation beyond the cell, and a real sample's impurities, voids and surfaces are left out.", "known_error": "It narrowly missed our bar on 93 measured amorphous metals with under 40% of Mn, Fe and Co. It was about 10% low on average, and the root-mean-square error of the logarithm was 26% (32% among films), against 53% for one constant. By a split made afterwards, the 71 that are based on transition metals give 21% against 28%, with 83% of clearly different pairs in the right order, where our bar is 85%. All ten that measure over 300 µΩ cm came out at 0.4 to 0.7 of that. Only one of the 93 held nitrogen, and none was a boride or phosphide of an early transition metal.", "cautions": ["Some of these results are doubtful; see the notes after them."], "at_300_k_microohm_cm": 194.0, "at_other_broadenings_microohm_cm": {"0.05 eV": 187.0, "0.2 eV": 188.0, "0.4 eV": 175.0}, "notes_on_the_results": {"cautions": ["In this cell, the program found no broadening at which the conductivity is level at 300 K.", "Among the checked alloys that were calculated at 100 to 200 µΩ cm, one constant did as well as this method (22%), so a small difference from another such alloy may not be real."]}}, "density_of_states": {"method": "Our sums over the same levels, in r²SCAN without spin, by our plane-wave PAW DFT code, each broadened by exp(−x²/s²) with s = 0.15 eV, and counting both spins.", "known_error": "It wasn't checked against measurements. A measured Sommerfeld coefficient is larger than the bare one, by the electrons' coupling to vibrations and spins.", "at_the_fermi_level_per_ev_and_atom": 0.72}, "run_times": ["r²SCAN ground state and Kubo–Greenwood sums in our DFT code (102 atoms): 363 s on 16 vCPUs (AMD EPYC)."]}